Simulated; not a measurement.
{"formula": "Rb6MgBr8", "space_group": "Fm-3m", "property": "refractive index and optical absorption", "method": {"name": "r²SCAN+rVV10 by independent particles, moved to HSE06's gap, without excitons, local fields, phonons or spin–orbit coupling", "program": "dft", "known_error": "In our tests on 54 crystals with direct gaps over 1.2 eV, it missed the refractive index measured below the gap by 3% on average, while Abbe numbers were about a quarter too high, and absorption near the edge was often only half the measured."}, "notes": ["The onsets rest on HSE06's gap, which is too narrow in such halides, and leave out excitons, which lower a real edge and so take back part of that error. In our tests on five, that gap lay from 1.5 eV under the measured edge of absorption to 0.3 above it.", "The remaining notes are on the crystal's structure and ground state.", "The gap of a halide in r²SCAN+rVV10 is typically 25 to 35% too narrow, by our tests."], "caution": "Some of these results are doubtful; see the notes after them.", "values": {"refractive_index_at_long_wavelengths": 1.59, "electronic_permittivity": 2.54, "refractive_index_at_589_nm": 1.62, "abbe_number": 38, "onset_of_direct_absorption_at_1_per_μm_eV": 5.25, "onset_above_band_gap_eV": 0.08, "onset_of_direct_absorption_at_10_per_μm_eV": 6.46, "direct_absorption_at_589_nm_per_μm": 0, "efficiency_of_an_ideal_solar_cell_0.5_μm_thick_by_direct_absorption_percent": 0.0}, "structure": {"cell": {"a": 13.46}, "sites": [["Rb", "24d", 0, 0.25, 0.25], ["Mg", "4a", 0, 0, 0], ["Br", "8c", 0.25, 0.25, 0.25], ["Br", "24e", 0.2033, 0, 0]], "relaxed_in": "r²SCAN+rVV10", "starting_structure": "a calculated one, made by putting other elements into a structure from the Materials Project or the Crystallography Open Database and relaxing it with the learned potential PET-OMat"}, "ground_state": {"method": "r²SCAN+rVV10", "program": "dft", "energy_above_hull_meV_per_atom": 37, "magnetic_order": "none"}, "notes_on_the_results": {"notes": ["Every transition is moved up by 0.65 eV, which makes the least direct gap 5.24 eV, as in HSE06. The band gap in HSE06 is 5.17 eV, and without phonons nothing is absorbed between the two.", "The transition across r²SCAN+rVV10's least direct gap, at Γ, is allowed: its Kane energy 2|p|²/m is 5.00 eV, as a mean over polarisations. That is summed over the 3 transitions within about 0.03 eV of the lowest.", "Up to 12 eV, the mean ε₂, smoothed by 0.1 eV, has peaks of 4.0 at 8.6 eV, 3.9 at 10.0 eV and 3.2 at 11.3 eV.", "Spin–orbit coupling, which is left out, narrows the least direct gap by 0.18 eV, and may move the onsets by as much."]}, "run_times": {"this_property": ["HSE06 single point with band energies (15 atoms, 2×2×2 k-mesh, bands at 1 k-point): 12 s on 16 vCPUs (Intel Xeon).", "r²SCAN+rVV10 single point with independent-particle optics (15 atoms, 3×3×3 k-mesh, 162 bands, k·p interpolation between the k-points): 51 s on 4 vCPUs (Intel Xeon).", "r²SCAN+rVV10 single point with independent-particle optics (15 atoms, 3×3×3 k-mesh, 1 k-point for the optics, 53 empty bands): 71 s on 4 vCPUs (Intel Xeon).", "Together these used 11 vCPU-minutes."]}}